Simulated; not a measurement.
{"formula": "AgIn2AsTe2", "space_group": "I-4m2", "property": "band gap", "method": {"name": "HSE06, without phonons or spin–orbit coupling, but for the values that name the coupling", "program": "dft", "known_error": "In our tests on 80 compounds of Cu or Ag, HSE06 missed the measured gap by 0.35 eV on average, and was usually too narrow."}, "notes": ["The change that spin–orbit coupling makes to the gap is from HSE06 made self-consistent with it."], "caution": "Some of these results are doubtful; see the notes after them.", "values": {"band_gap_eV": 0.52, "gap_type": "direct", "valence_top_at": "Γ", "conduction_bottom_at": "Γ", "least_direct_gap_eV": 0.52, "band_gap_with_spin_orbit_eV": 0.32, "least_direct_gap_with_spin_orbit_eV": 0.32}, "structure": {"cell": {"a": 4.424, "c": 19.357}, "sites": [["Ag", "2a", 0, 0, 0], ["In", "4e", 0, 0, 0.326], ["As", "2c", 0, 0.5, 0.25], ["Te", "4f", 0, 0.5, 0.585]], "relaxed_in": "r²SCAN+rVV10", "starting_structure": "a calculated one, made by putting other elements into a structure from the Materials Project or the Crystallography Open Database and relaxing it with the learned potential PET-OMat"}, "ground_state": {"method": "r²SCAN+rVV10", "program": "dft", "energy_above_hull_meV_per_atom": 12, "band_gap_eV": 0.12, "band_gap_with_spin_orbit_eV": 0.0, "magnetic_order": "none"}, "notes_on_the_results": {"notes": ["In so narrow a gap the coupling may have inverted the bands, which this calculation doesn't check."]}, "run_times": {"this_property": ["HSE06 single point with band energies, 2 runs (6 atoms, 72 k-points): 25 s (bands at 1 k-point) and 33 s (bands at 3 k-points) on 16 vCPUs (AMD EPYC).", "HSE06 single point (6 atoms, 72 k-points): 22 s on 16 vCPUs (Intel Xeon).", "HSE06+SOC single point (6 atoms, 72 k-points): 2.5 min on 16 vCPUs (Intel Xeon).", "HSE06+SOC single point with band energies, 3 runs (6 atoms, 72 k-points, bands at 3 k-points): 2.6 to 4.5 min each on 16 vCPUs (AMD EPYC), summing to 9.7 min.", "Together these used 3.6 vCPU-hours."]}}